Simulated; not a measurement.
{"formula": "RhPd2Pt3", "space_group": "P4/mmm", "property": "relaxed structure and formation energy", "method": {"name": "r²SCAN", "program": "dft", "known_error": "On alloys and other crystals with few anions or none in our tests, it missed measured formation enthalpies by 0.05 eV per atom and volumes by 1.5% on average. Its competing phases and elements may have used any of our builds. Put on one zero, their energies agreed within 0.13 meV per atom in nine of ten, but about one magnetic run in fifty ended in another state."}, "notes": ["A learned potential took the relaxation's first steps, and DFT finished it. No distortion of lower symmetry was looked for, except any that an order of spins or orbitals brings, so the crystal may be unstable against one.", "The values with spin–orbit coupling rest on a further run, with no atom moved and the spins started along c. All the others leave it out.", "The hull is built from a list of measured and predicted phases of these elements, in the same method. Most of those were relaxed by a learned potential and then loosely by DFT, which in a few left the potential's cell as it was.", "In our tests the cohesive energies of 22 transition metals missed by 0.4 eV per atom on average, and a compound carries its elements' errors in proportion.", "The states at the Fermi level are averaged over about 0.1 eV.", "A label such as Pt1 counts that element's sites, in the structure's order.", "The formation energy is relative to fcc Rh, fcc Pd (ferromagnetic in r²SCAN, unlike the real metal; the moments lower that metal by about 10 meV per Pd atom) and fcc Pt.", "Our list of phases has no other structure of this formula, so none was compared.", "The magnetic orders were compared without spin–orbit coupling, which is strong on Rh, and can change which is lowest.", "r²SCAN can give a metal moments that are too large, or that the real one lacks, and can choose the wrong order."], "caution": "Some of these results are doubtful; see the notes after them.", "values": {"formation_energy_eV_per_atom": -0.035, "energy_above_hull_meV_per_atom": 1, "cohesive_energy_eV_per_atom": 5.15, "band_gap_eV": 0.0, "states_at_fermi_level_per_eV_per_atom": 1.41, "unenhanced_sommerfeld_coefficient_mJ_per_K2_per_mol_of_atoms": 3.33, "density_g_per_cm3": 16.68, "volume_Å3_per_atom": 14.95, "magnetic_order": "ferromagnetic", "kind_of_order_is_decided_in_this_method": false, "net_moment_μB_per_formula_unit": 2.61, "formation_energy_with_spin_orbit_eV_per_atom": -0.042, "band_gap_with_spin_orbit_eV": 0.0, "states_at_fermi_level_with_spin_orbit_per_eV_per_atom": 1.52, "dimensions_of_bonding": 3, "is_polar": false, "nearest_neighbours_Å": {"Rh–Pt": 2.73, "Pd–Pd": 2.75, "Pt–Pt": 2.75}, "neighbours": {"Rh": "8 Pt at 2.73 Å and 4 Rh at 2.75 Å [cuboctahedron]", "Pd": "4 Pd at 2.75 Å and 8 Pt (4 at 2.79 and 4 at 2.80 Å) [cuboctahedron]", "Pt1": "4 Pt at 2.75 Å and 8 Pd at 2.79 Å [cuboctahedron]", "Pt2": "4 Rh at 2.73 Å, 4 Pt at 2.75 Å and 4 Pd at 2.80 Å [cuboctahedron]"}, "shortest_distances_of_other_pairs_Å": {"Rh–Pd": 3.93}, "lowest_mixture_of_other_formulas": [{"formula": "PdPt", "space_group": "R-3m", "share_of_atoms": 0.667, "formation_energy_eV_per_atom": -0.04, "structure_is_from": "the Materials Project"}, {"formula": "RhPt", "space_group": "I4_1/amd", "share_of_atoms": 0.333, "formation_energy_eV_per_atom": -0.029, "structure_is_from": "Alexandria"}], "energy_above_that_mixture_meV_per_atom": 1}, "structure": {"cell": {"a": 2.753, "c": 11.837}, "sites": [["Rh", "1a", 0, 0, 0], ["Pd", "2g", 0, 0, 0.3316], ["Pt", "1d", 0.5, 0.5, 0.5], ["Pt", "2h", 0.5, 0.5, 0.1621]], "relaxed_in": "r²SCAN", "before_relaxation": {"source": "a calculated one from the Alexandria database", "space_group": "P4/mmm", "cell": {"a": 2.783, "c": 11.829}, "sites": [["Rh", "1a", 0, 0, 0], ["Pd", "2g", 0, 0, 0.3308], ["Pt", "1d", 0.5, 0.5, 0.5], ["Pt", "2h", 0.5, 0.5, 0.1615]]}}, "notes_on_the_results": {"notes": ["The magnetic order is undecided, since the lowest states are too close to rank with confidence."]}, "run_times": {"relaxation_and_ground_state": ["The learned potential PET-MAD, first guess at the structure, which DFT may not use (6 atoms): 20 s on 4 vCPUs (Intel Xeon).", "r²SCAN single point, 13 runs: from 7 s (6 atoms, 324 k-points, light settings) to 28 s (6 atoms, 1,296 k-points, spin-polarised) on 4 vCPUs (AMD EPYC), summing to 3.5 min.", "r²SCAN single point, 2 runs (spin-polarised): 18 s (24 atoms, 128 k-points, light settings) and 30 s (12 atoms, 648 k-points) on 16 vCPUs (AMD EPYC).", "r²SCAN relaxation (6 atoms, 392 k-points, spin-polarised, 5 steps): 25 s on 4 vCPUs (AMD EPYC).", "r²SCAN relaxation (6 atoms, 1,296 k-points, spin-polarised, 4 steps): 21 s on 16 vCPUs (AMD EPYC).", "r²SCAN single point, 6 runs (12 atoms, spin-polarised, light settings): from 1.9 min to 2.8 min (both of those: 200 k-points) on 4 vCPUs (AMD EPYC), summing to 14 min.", "r²SCAN single point, 2 runs (12 atoms, 200 k-points, spin-polarised, light settings): 34 to 37 s each on 16 vCPUs (AMD EPYC).", "r²SCAN single point with band energies (6 atoms, 1,296 k-points, bands at 241 k-points, spin-polarised): 19 s on 16 vCPUs (AMD EPYC).", "r²SCAN single point with density of states (6 atoms, 363 k-points, 2,904-point k-mesh for the density of states, spin-polarised): 13 s on 16 vCPUs (AMD EPYC).", "r²SCAN+SOC single point with density of states (6 atoms, 363 k-points, 2,904-point k-mesh for the density of states): 34 s on 16 vCPUs (AMD EPYC).", "Together these used 2.1 vCPU-hours."]}}